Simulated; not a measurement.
{"step": "Si–Si + H₂ → Si–H + H–Si", "site": "a vacancy of O", "place": "1.2 Å into the amorphous SiO₂ from interface 1, amorphous HfO₂ under amorphous SiO₂", "stack": "amorphous HfO₂ on amorphous SiO₂ (model 2)", "series": ["the reactions of one O vacancy (at O76, a vacancy of O) in a stack of amorphous HfO₂ on amorphous SiO₂ (model 2), by the reagent", "the step Si–Si + H₂ → Si–H + H–Si, at the O vacancy of amorphous SiO₂ in a stack of amorphous HfO₂ on amorphous SiO₂ (model 2), by its depth at interface 1, amorphous HfO₂ under amorphous SiO₂"], "model": "The clean cell has 225 atoms and is 11.0 × 11.0 Å in the plane. It repeats 12 Å of amorphous HfO₂ and 13 Å of amorphous SiO₂, with no vacuum. The periodic stack has 12 Å of amorphous HfO₂ and 13 Å of amorphous SiO₂, with two abrupt interfaces and no hydrogen. Both glasses were melted and quenched together, with walls to keep their cations from mixing, on the learned potential NEP89, and then annealed on the learned potential PET-MAD, while a restraint kept the layers from polarising along the normal. This one was chosen from 12 that r²SCAN relaxed, by their energies, gaps, built-in fields and odd coordinations. r²SCAN aged it by keeping whichever of 630 local disturbances lowered it, and relaxed its atoms and its period at a fixed area. It is one model of many possible local structures.", "method": "Plane-wave PAW DFT in our DFT code, with waves that fade out about a cutoff of 510 eV and end at 561, the one k-point (¼, ¼, ¼) and 0.01 eV of Gaussian smearing. A model of springs sketched routes for this step, with its possible partners and the sides from which they meet. A learned potential followed those, and proposed 3 routes. The meta-GGA r²SCAN took a single point at each one's top, and relaxed the ends of the lowest 2, with all atoms free in a fixed lattice. It ran a climbing-image nudged elastic band of five inner images on 1 of them. The screened hybrid HSE06 then relaxed that route's ends and band again. The values in the double range-separated hybrid HISS are single points on HSE06's structures. The values in r²SCAN+rVV10 and the GGA RPBE are single points on r²SCAN's structures. The periodic images of each stage's fitted dipole are removed by this study's own model of layered dielectrics. Every functional's start, top and end were solved with a search for lower electronic states. This is one step at one site of one model, and another mechanism can be lower. The energies have no vibrations, tunnelling or temperature.", "known_errors": "Against 10 measured activation energies of H₂'s reaction with dangling bonds and of the H's loss, with zero-point terms, HSE06 was 0.35 eV off on average (16% of their size). That missed our marks, but beat predicting no change between like cases. The others' mean misses were: HISS 0.36 eV (17%), r²SCAN 0.39 eV (18%). At the Si and Ge of a channel, its barriers counted from H₂ in the gas were on average 0.33 eV too low (21%), and its energies to free an H atom 0.48 eV too high (18%). Some of the measured barriers count from H₂ dissolved in the oxide, which could move that first error by 0.1 eV (6%) either way. Those are all in Si, SiGe, SiC or SiO₂, and no other material's, passivant's or step's energy was checked. In 162 cases drawn at random, a wider search from another seed found a top over 0.1 eV lower in r²SCAN for 11, by up to 1.05 eV (65% of its barrier). In 124 cases, VASP's r²SCAN barrier on the same structures differed by 0.01 eV on average (0.9%). A site alone was relaxed once from the clean stack's structure, with no search for lower forms. ", "notes": ["In HSE06 and r²SCAN the program warned that an end may lie above its minimum, which would make the barrier from it too low.", "In HSE06 and r²SCAN an atom over 5 Å away moves by over 0.4 Å between the ends, so the energies may include a change in the stack itself.", "In HSE06 the path dips at least 0.06 eV under its end on that side of the top, so the barrier from that dip is higher.", "In r²SCAN another route's end, with the products placed otherwise, lies 0.10 eV under this one's, so the barrier from there is that much higher."], "conventions": "The reaction energy is the end's less the start's. Each is this route's own local minimum, with the reactants or the products side by side, and their lowest form can lie well under it. Atoms keep their numbers in the clean stack, but for added ones and the site's own H, which follow those, and z runs across the layers. Each near atom is given in one periodic image, so a bond may cross the cell's edge. An IAO charge is an atom's charge in our DFT code's intrinsic atomic orbitals.", "bonds_in_HSE06": {"broken": ["Si135–Si151", "H226–H227"], "formed": ["Si135–H227", "Si151–H226"]}, "barrier_eV": {"HSE06": 2.51, "HISS": 2.62, "r²SCAN": 2.43, "r²SCAN+rVV10": 2.42, "RPBE": 2.62}, "reverse_barrier_eV": {"HSE06": 2.0, "HISS": 2.21, "r²SCAN": 1.95, "r²SCAN+rVV10": 1.95, "RPBE": 1.76}, "reaction_energy_eV": {"HSE06": 0.52, "HISS": 0.41, "r²SCAN": 0.48, "r²SCAN+rVV10": 0.47, "RPBE": 0.86}, "eV over the neutral site alone and H₂ in the gas": {"start": {"HSE06": -0.01, "HISS": -0.02, "r²SCAN": -0.05, "r²SCAN+rVV10": -0.15, "RPBE": 0.09}, "top": {"HSE06": 2.51, "HISS": 2.6, "r²SCAN": 2.38, "r²SCAN+rVV10": 2.27, "RPBE": 2.71}, "end": {"HSE06": 0.51, "HISS": 0.4, "r²SCAN": 0.42, "r²SCAN+rVV10": 0.32, "RPBE": 0.95}}, "agreement_of_the_functionals": {"spread_of_the_barrier": "0.20 eV, or 8% of HSE06's barrier", "all_give_the_reaction_energy_one_sign": true}, "paths": {"HSE06": {"distance_along_it_angstrom": [0.0, 1.83, 3.44, 5.28, 7.0, 9.57, 12.2], "uncorrected_energy_eV": [0.0, 0.05, 0.16, 0.39, 2.51, 0.46, 0.52], "lengths_angstrom": {"Si135–Si151": [2.37, 2.37, 2.37, 2.38, 2.65, 3.41, 3.21], "Si135–H227": [4.52, 4.06, 3.55, 2.49, 1.67, 1.45, 1.45], "Si151–H226": [3.88, 3.55, 3.3, 2.87, 1.85, 1.46, 1.45], "H226–H227": [0.75, 0.74, 0.74, 0.74, 1.13, 1.83, 1.9]}}, "r²SCAN": {"distance_along_it_angstrom": [0.0, 1.4, 4.25, 4.63, 7.64, 9.89, 12.21], "uncorrected_energy_eV": [0.0, 0.02, 0.14, 0.16, 2.43, 0.43, 0.48], "lengths_angstrom": {"Si135–Si151": [2.37, 2.38, 2.38, 2.38, 2.66, 3.43, 3.23], "Si135–H227": [4.47, 4.35, 3.62, 3.39, 1.68, 1.45, 1.45], "Si151–H226": [3.83, 3.96, 3.37, 3.25, 1.86, 1.45, 1.45], "H226–H227": [0.74, 0.74, 0.74, 0.74, 1.14, 1.79, 1.9]}}}, "hydrogen's_vibrations_in_r²SCAN": {"moving_atoms_with_all_others_held": ["H226", "H227"], "harmonic_modes_per_cm": {"start": [93, 106, 207, 252, 281, 4390], "top": ["1239i", 776, 1085, 1106, 1627, 2079], "end": [703, 777, 916, 1157, 2337, 2408], "H₂ in the gas": [4437]}, "zero_point_energy_to_add_eV": {"barrier": {"H": 0.083, "D": 0.059}, "top_over_H₂_in_the_gas": {"H": 0.14, "D": 0.1}, "reverse_barrier": {"H": -0.101, "D": -0.071}, "reaction_energy": {"H": 0.184, "D": 0.13}}}, "rates": {"about": "Estimates as (kT/h) exp(−barrier/kT), with any zero-point term above, and with no entropy or tunnelling. They are for atoms that already lie as at that end, so the supply of a reactant isn't in them. A barrier under 0.15 eV has none, nor has a path with no top between its ends, or an end that is held or that lies over a dip. The isotope ratio is from the harmonic partition functions of the modes above. An error of 0.1 eV is a factor of 18 at 125 °C, and of 6 at 400 °C.", "forward at 125 °C": {"log10_per_second": {"HSE06": -19.9, "HISS": -21.3, "r²SCAN": -18.9, "r²SCAN+rVV10": -18.8, "RPBE": -21.3}, "spread_in_decades": 2.5, "rate_over_that_with_D_for_every_moving_H": 1.5}, "forward at 400 °C": {"log10_per_second": {"HSE06": -6.3, "HISS": -7.1, "r²SCAN": -5.7, "r²SCAN+rVV10": -5.6, "RPBE": -7.1}, "spread_in_decades": 1.5, "rate_over_that_with_D_for_every_moving_H": 1.8}, "reverse at 125 °C": {"log10_per_second": {"HSE06": -11.1, "HISS": -13.8, "r²SCAN": -10.5, "r²SCAN+rVV10": -10.5, "RPBE": -8.1}, "spread_in_decades": 5.7, "rate_over_that_with_D_for_every_moving_H": 2.6}, "reverse at 400 °C": {"log10_per_second": {"HSE06": -1.1, "HISS": -2.6, "r²SCAN": -0.7, "r²SCAN+rVV10": -0.7, "RPBE": 0.7}, "spread_in_decades": 3.3, "rate_over_that_with_D_for_every_moving_H": 1.9}}, "electrons_in_HSE06": {"gap of amorphous HfO₂, eV": 5.55, "start": {"iao_charges": {"H226": -0.01, "H227": 0.01, "Si135": 1.32, "Si151": 1.39}, "localised orbitals over the valence edge of amorphous HfO₂": [{"eV": 0.37, "spin": "both", "filling": 1.0, "largest_shares": {"Si135": 0.23, "Si151": 0.19, "O216": 0.12, "O183": 0.09}}]}, "top": {"iao_charges": {"H226": 0.05, "H227": -0.21, "Si135": 1.44, "Si151": 1.41}, "localised orbitals over the valence edge of amorphous HfO₂": [{"eV": 1.85, "spin": "both", "filling": 1.0, "largest_shares": {"H227": 0.32, "H226": 0.15, "Si151": 0.13, "Si135": 0.07}}]}, "end": {"iao_charges": {"H226": -0.21, "H227": -0.16, "Si135": 1.48, "Si151": 1.55}, "localised orbitals over the valence edge of amorphous HfO₂": [{"eV": 0.05, "spin": "both", "filling": 1.0, "largest_shares": {"H226": 0.13, "H227": 0.12, "O161": 0.07, "O196": 0.06}}]}}, "ends_in_HSE06": {"start": [{"atom": "H226", "bonds_angstrom": {"H227": 0.745}}, {"atom": "H227", "bonds_angstrom": {"H226": 0.745}}, {"atom": "Si135", "bonds_angstrom": {"O196": 1.62, "O172": 1.649, "O183": 1.69, "Si151": 2.368}, "bond_angles_degrees": [92.9, 103.0, 107.1, 110.5, 112.9, 129.0]}, {"atom": "Si151", "bonds_angstrom": {"O216": 1.618, "O87": 1.64, "O82": 1.651, "Si135": 2.368}, "bond_angles_degrees": [94.8, 110.1, 110.4, 110.7, 111.6, 118.3]}], "end": [{"atom": "H226", "bonds_angstrom": {"Si151": 1.449}}, {"atom": "H227", "bonds_angstrom": {"Si135": 1.453}}, {"atom": "Si135", "bonds_angstrom": {"H227": 1.453, "O196": 1.626, "O172": 1.656, "O183": 1.662}, "bond_angles_degrees": [100.1, 105.9, 110.5, 110.7, 110.9, 118.1]}, {"atom": "Si151", "bonds_angstrom": {"H226": 1.449, "O216": 1.607, "O87": 1.62, "O82": 1.633}, "bond_angles_degrees": [99.6, 102.5, 108.7, 111.1, 116.8, 117.9]}]}, "near_atoms_in_HSE06_angstrom": {"start": {"H227": [-3.89, 0.49, 0.88], "H226": [-3.52, 0.24, 0.28], "Si135": [-0.31, -0.98, -1.46], "O172": [-1.47, -1.46, -0.39], "O196": [1.11, -1.45, -0.86], "O108": [2.1, 1.37, 0.49], "O89": [1.22, -1.24, 1.77], "Si121": [2.02, -1.7, 0.45], "Si151": [-0.91, 1.08, -2.46], "O87": [-1.39, 2.31, -1.49], "O183": [-0.39, -1.81, -2.93], "O93": [3.39, -0.86, 0.26], "Si145": [-1.97, -2.72, 0.52], "Si148": [3.59, 0.72, 0.35], "O216": [0.24, 1.6, -3.48], "O82": [-2.19, 0.47, -3.3], "O189": [-1.26, -3.99, -0.21], "Si144": [-2.24, 3.55, -0.9], "O159": [-2.32, 2.64, 2.79], "O71": [4.41, 1.26, -0.92], "O70": [-3.56, -2.96, 0.51], "Hf2": [-2.29, -1.9, -3.8], "O65": [-3.72, -1.56, -2.48], "O45": [4.43, 1.14, 1.66], "O43": [2.11, -0.52, -4.3], "O57": [-3.01, -0.79, 3.71], "Si150": [-1.21, -4.64, -1.7], "O91": [-3.84, 3.23, -1.02], "O107": [-2.2, -3.9, -2.8], "Hf30": [-3.67, 1.12, -4.7], "O211": [-3.52, 3.55, -3.59], "O118": [-1.94, 1.66, -5.74]}, "top, those over 0.1 Å from the start": {"H227": [0.0, 0.0, 0.0], "H226": [-0.26, 0.48, -0.99], "Si135": [-0.28, -1.05, -1.27], "O172": [-1.62, -1.56, -0.48], "O196": [1.12, -1.8, -0.9], "O89": [1.24, -1.39, 1.75], "Si121": [2.03, -1.86, 0.43], "Si151": [-0.95, 1.17, -2.56], "O87": [-1.4, 2.42, -1.6], "O183": [-0.41, -1.65, -2.88], "O93": [3.34, -0.94, 0.19], "O216": [0.19, 1.65, -3.6], "O70": [-3.6, -3.07, 0.49], "O45": [4.36, 1.04, 1.66]}, "end, those over 0.1 Å from the start": {"H227": [0.89, -0.17, -1.23], "H226": [-0.87, 0.52, -1.39], "Si135": [0.09, -1.38, -1.32], "O172": [-1.25, -1.5, -0.36], "O196": [1.15, -2.47, -0.75], "O108": [2.0, 1.24, 0.36], "O89": [1.27, -1.51, 1.74], "Si121": [2.11, -2.12, 0.49], "Si151": [-1.06, 1.35, -2.56], "O87": [-1.43, 2.75, -1.85], "O183": [-0.3, -1.7, -2.9], "O93": [3.26, -1.04, 0.11], "Si148": [3.46, 0.54, 0.28], "O82": [-2.27, 0.57, -3.34], "Si144": [-2.36, 3.75, -1.01], "O159": [-2.41, 2.77, 2.61], "O71": [4.35, 1.14, -0.9], "O70": [-3.49, -2.89, 0.39], "Hf2": [-2.27, -1.77, -3.75], "O45": [4.27, 0.95, 1.62], "Si150": [-1.27, -4.55, -1.72], "O107": [-2.14, -3.71, -2.82], "Hf30": [-3.74, 1.21, -4.72], "O211": [-3.63, 3.56, -3.61]}}, "run_times": ["r²SCAN relaxation in our DFT code (225 atoms): 92 s on 16 vCPUs (AMD EPYC).", "r²SCAN single point with a search for lower states in our DFT code, 5 runs (224 to 226 atoms): 206 to 470 s each on 16 vCPUs (AMD EPYC, Intel Xeon).", "sketches of the reaction's routes from a model of springs: 4 s on 2 vCPUs (AMD EPYC).", "searches for saddles and their ends with a learned potential, and not DFT (226 atoms): 61 s on one shared H100.", "r²SCAN single point in our DFT code, 3 runs (226 atoms): 112 to 213 s each on 16 vCPUs (Intel Xeon).", "r²SCAN relaxation of a reaction's end in our DFT code, 5 runs (224 to 226 atoms): 152 to 300 s each on 16 vCPUs (AMD EPYC, AMD EPYC 9755, Intel Xeon, Intel Xeon 6975P-C).", "r²SCAN elastic band in our DFT code (226 atoms): 1,801 s on 16 vCPUs (AMD EPYC).", "HSE06 relaxation in our DFT code (225 atoms): 489 s on 16 vCPUs (AMD EPYC).", "HSE06 single point with a search for lower states in our DFT code, 2 runs (224 to 225 atoms): 50 to 54 s each on one H200.", "HSE06 relaxation of a reaction's end in our DFT code, 2 runs (226 atoms): 483 to 1,145 s each on 16 vCPUs (AMD EPYC, Intel Xeon).", "HSE06 elastic band in our DFT code (226 atoms): 5,283 s on 32 vCPUs (Intel Xeon).", "HSE06 single point with a search for lower states in our DFT code, 3 runs (226 atoms): 48 to 49 s each on one H100.", "HSE06 relaxation of a reaction's end in our DFT code (224 atoms): 24 s on one H200.", "HISS single point with a search for lower states in our DFT code, 4 runs (224 to 226 atoms): 65 to 99 s each on one H100.", "HISS single point with a search for lower states in our DFT code (225 atoms): 68 s on one H200.", "RPBE single point with a search for lower states in our DFT code, 5 runs (224 to 226 atoms): 103 to 260 s each on 16 vCPUs (AMD EPYC, Intel Xeon).", "r²SCAN+rVV10 single point with a search for lower states in our DFT code, 5 runs (224 to 226 atoms): 142 to 585 s each on 16 vCPUs (AMD EPYC, Intel Xeon, Intel Xeon 6975P-C).", "r²SCAN displacements of hydrogen in our DFT code, 3 runs (226 atoms): 466 to 673 s each on 16 vCPUs (AMD EPYC, Intel Xeon)."]}